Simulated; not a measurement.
{"series": "On amorphous SiO₂ with 1.4 free OH per nm², one Si atom takes one acac after another", "what_changes": "their number", "about": "These values are gathered from the members' own records, and the series may have further members that aren't given here. A pair of members is compared in the methods that have both. The methods disagree on it if two put it in opposite orders, each by more than any stated margin, and it's otherwise too close to tell if one is within that margin. Signs are counted likewise. A percentage is null where the mean size is within the margin. Agreement between methods doesn't show that they're right.", "quantities": [{"quantity": "the energy to take up the last ligand from its acid, in eV", "methods_and_checks": ["A model of a step in thermal atomic layer etching. Materials and reagents are varied systematically, so this pair needn't be a known or workable etch. Each value is the energy of its equation's right side less the left, so a large positive one is a very unfavourable step. What isn't in square brackets is a gas. Each gas is the one written molecule, though some would condense or form dimers, as those of Al and Ga do strongly. Plane-wave PAW DFT, with no zero-point terms. Learned potentials proposed the structures, r²SCAN+rVV10 converged them, and any other method is a single point on those. RPBE has no dispersion term, so can put a state that dispersion binds, as it does a large adsorbed molecule, far too high. This sort missed our check against whether acetylacetone etches oxide powders continuously, a little or not at all, which tests only an order. Over 9 cases, the energy of an atom's whole removal from one flat face in r²SCAN+rVV10 put 7 of 20 like pairs (35%) in the measured order, where the mark was 75% and chance gives 50%. So these energies alone don't tell which oxides an acid etches. No other acid was tested. Split afterwards, 4 of 6 pairs of one valence were right, but only 3 of the other 14. The likely reason is that these energies lack the entropy of the gas that is used up, and so favour a metal that takes more ligands. With two or more ligands on the atom, one search alone can miss a far lower form. "], "members": [{"member": "1", "note": "[surface] + Hacac → [Si with 1 acac, 1 H]. acac is acetylacetonate. The reacting Si is in a strained three-membered ring, so it's probably more reactive than most of a silica surface. The whole face can rebuild to a lower form. Its own record lists a doubt.", "r²SCAN+rVV10": -2.44, "HSE06-D3(BJ)": -2.38, "rev-vdW-DF2": -2.05, "RPBE": -0.53, "ωB97M-V": -2.44}, {"member": "2", "note": "No reliable value was found."}, {"member": "3", "note": "[Si with 2 acac, 2 H] + Hacac → [Si with 3 acac, 3 H]. With 2 acac, 1 of the surface's own O has changed site. That state's energy includes this, on which the methods can differ much. With 2 acac, the Si atom has moved 2.9 Å from its site, and is already partly removed. On the surface SiC₁₅H₂₁O₆ is held as a cation, with a Bader charge of +0.9. With 3 acac, 1 proton lies under the surface, and no way there was calculated. So that state's energy isn't that of binding on top. With 3 acac, 1 of the surface's own O has changed site. That state's energy includes this, on which the methods can differ much. With 3 acac, the Si atom has moved 5.7 Å from its site, and is already partly removed. acac is acetylacetonate. The reacting Si is in a strained three-membered ring, so it's probably more reactive than most of a silica surface. The whole face can rebuild to a lower form. Its own record lists a doubt.", "r²SCAN+rVV10": -1.16, "HSE06-D3(BJ)": -1.23, "rev-vdW-DF2": -1.07, "RPBE": 0.14, "ωB97M-V": -1.28}, {"member": "4", "note": "No reliable value was found."}], "agreement": {"margin": 0.03, "all methods but RPBE": {"on_each_member's_sign": {"agree": 2, "disagree": 0}, "on_each_pair's_order": {"agree": 1, "disagree": 0}}, "all methods": {"on_each_member's_sign": {"agree": 1, "disagree": 1}, "on_each_pair's_order": {"agree": 1, "disagree": 0}}, "HSE06-D3(BJ) against r²SCAN+rVV10": {"on_each_member's_sign": {"agree": 2, "disagree": 0}, "on_each_pair's_order": {"agree": 1, "disagree": 0}, "mean_difference": -0.005, "mean_absolute_difference_as_percent_of_the_mean_size": 3.6, "mean_absolute_difference_in_changes_between_members_as_percent_of_their_mean_size": 10.2}, "rev-vdW-DF2 against r²SCAN+rVV10": {"on_each_member's_sign": {"agree": 2, "disagree": 0}, "on_each_pair's_order": {"agree": 1, "disagree": 0}, "mean_difference": 0.24, "mean_absolute_difference_as_percent_of_the_mean_size": 13.3, "mean_absolute_difference_in_changes_between_members_as_percent_of_their_mean_size": 23.4}, "ωB97M-V against r²SCAN+rVV10": {"on_each_member's_sign": {"agree": 2, "disagree": 0}, "on_each_pair's_order": {"agree": 1, "disagree": 0}, "mean_difference": -0.06, "mean_absolute_difference_as_percent_of_the_mean_size": 3.3, "mean_absolute_difference_in_changes_between_members_as_percent_of_their_mean_size": 9.4}, "RPBE against r²SCAN+rVV10": {"on_each_member's_sign": {"agree": 1, "disagree": 1}, "on_each_pair's_order": {"agree": 1, "disagree": 0}, "mean_difference": 1.6, "mean_absolute_difference_as_percent_of_the_mean_size": 89.2, "mean_absolute_difference_in_changes_between_members_as_percent_of_their_mean_size": 47.7}}}]}